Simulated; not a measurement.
{"formula": "Cs2Na2NpSe4", "space_group": "C2/m", "property": "relaxed structure and formation energy", "method": {"name": "r²SCAN+rVV10", "program": "dft", "known_error": "On compounds of Pa to Cm in our tests, with or without rVV10, it missed over 50 measured formation enthalpies by 0.07 to 0.08 eV per atom and 147 volumes by 2.2% on average. Its competing phases and elements may have used any of our builds."}, "notes": ["A learned potential took the relaxation's first steps, and DFT finished it. No distortion of lower symmetry was looked for, except any that an order of spins or orbitals brings, so the crystal may be unstable against one.", "The values with spin–orbit coupling rest on a further run, with no atom moved and the spins started along c. All the others leave it out. With Pa to Cm we haven't tested the coupling's effect on the formation energy against measurement, and it can differ much between functionals and between programs.", "In our tests the cohesive energies of Th to Cm missed by up to 1 eV per atom.", "A label such as Se1 counts that element's sites, in the structure's order.", "The formation energy is relative to bcc Cs, bcc Na, α-Np and trigonal Se.", "Our list of phases has no other structure of this formula, so none was compared.", "A partly filled 5f shell has several states in r²SCAN, and a calculation can end in one that is up to 0.1 eV per atom above the lowest, with another gap and another ranking of the magnetic orders.", "The moments on neptunium are the spins alone, without the orbital moment, which opposes the spin and is usually as large or larger. The real moments on neptunium, and their order, may be quite different, or they may vanish.", "Neptunium has no stable isotope, so this crystal is radioactive.", "With spin–orbit coupling a gap in r²SCAN+rVV10 is usually too narrow, so it needn't be nearer the real one than the gap without.", "r²SCAN+rVV10 can choose the wrong magnetic order, or give one to a crystal that really has none."], "caution": "Some of these results are doubtful; see the notes after them.", "values": {"formation_energy_eV_per_atom": -1.458, "energy_above_hull_meV_per_atom": 54, "cohesive_energy_eV_per_atom": 3.63, "band_gap_eV": 0.76, "gap_is_direct": false, "least_direct_gap_eV": 0.81, "density_g_per_cm3": 5.03, "volume_Å3_per_atom": 31.69, "magnetic_order": "ferromagnetic", "kind_of_order_is_decided_in_this_method": false, "net_moment_μB_per_formula_unit": 3.0, "formation_energy_with_spin_orbit_eV_per_atom": -1.454, "band_gap_with_spin_orbit_eV": 0.58, "dimensions_of_bonding": 3, "is_polar": false, "nearest_neighbours_Å": {"Na–Se": 2.74, "Np–Se": 2.85, "Cs–Se": 3.59}, "neighbours": {"Cs": "7 Se at 3.59 to 3.89 Å and 3 Na (2 at 3.91 and 1 at 4.02 Å)", "Na": "4 Se (1 at 2.74, 2 at 2.75 and 1 at 2.90 Å) [NaSe₄ tetrahedron, angles 98 to 124°]", "Np": "6 Se (2 at 2.85 and 4 at 2.92 Å) [NpSe₆ octahedron, angles 81 to 99°]", "Se1": "3 Na (2 at 2.75 and 1 at 2.90 Å), 1 Np at 2.85 Å and 3 Cs (1 at 3.59 and 2 at 3.79 Å)", "Se2": "1 Na at 2.74 Å, 2 Np at 2.92 Å and 4 Cs (2 at 3.71 and 2 at 3.89 Å)"}, "shortest_distances_of_other_pairs_Å": {"Na–Na": 3.12, "Na–Np": 3.79}, "lowest_mixture_of_other_formulas": [{"formula": "Cs3NaNp2Se6", "space_group": "C2/m", "share_of_atoms": 0.444, "formation_energy_eV_per_atom": -1.618, "structure_is_from": "Alexandria"}, {"formula": "CsNaSe", "space_group": "P4/nmm", "share_of_atoms": 0.333, "formation_energy_eV_per_atom": -1.339, "structure_is_from": "the Materials Project"}, {"formula": "Na2NpSe3", "space_group": "C2/m", "share_of_atoms": 0.222, "formation_energy_eV_per_atom": -1.562, "structure_is_from": "Alexandria"}], "energy_above_that_mixture_meV_per_atom": 54}, "structure": {"cell": {"a": 16.584, "b": 4.427, "c": 8.285, "beta": 110.33}, "sites": [["Cs", "4i", 0.1358, 0, 0.5606], ["Na", "4i", 0.3198, 0, 0.0288], ["Np", "2a", 0, 0, 0], ["Se", "4i", 0.1821, 0, 0.1689], ["Se", "4i", 0.4914, 0, 0.2235]], "relaxed_in": "r²SCAN+rVV10", "before_relaxation": {"source": "a calculated one from the Alexandria database", "space_group": "C2/m", "cell": {"a": 16.669, "b": 4.508, "c": 8.472, "beta": 110.3}, "sites": [["Cs", "4i", 0.1365, 0, 0.5577], ["Na", "4i", 0.3214, 0, 0.0253], ["Np", "2a", 0, 0, 0], ["Se", "4i", 0.1824, 0, 0.1699], ["Se", "4i", 0.4956, 0, 0.2179]]}}, "notes_on_the_results": {"notes": ["The hull is built from a list of measured and predicted phases of these elements, in the same method. Most of those were relaxed by a learned potential and then loosely by DFT, which in a few left the potential's cell as it was. Where a further search of such a phase's structure and magnetic order ended lower and lowers the hull, that result counts.", "Another state ties with parallel spins, which are shown by convention.", "Through its 4 Se, Na shares edges with 2 Na and 2 Np, and corners with 2 Na (Na–Se–Na 107°) and 1 Np. Through its 6 Se, Np shares edges with 4 Na and 2 Np, and corners with 2 Na. That count leaves out Cs.", "The magnetic order is undecided, since the lowest states are too close to rank with confidence.", "The gap depends on the order: in r²SCAN+rVV10 and on the same k-points, another state, with opposed spins and no net moment, has a gap that is 0.05 eV wider.", "The band gap is indirect, from a point near k = (0, 0.17, 0) to a point near k = (0, 0.33, 0). At their nearest, the two edges' k-points lie 0.24 Å⁻¹ apart. Both edges of the gap belong to the majority spin. The least direct gap within one spin lies at a point near k = (0, 0.27, 0). r²SCAN puts the filled 5f levels of neptunium too high and the empty ones too low, so the real gap may be much wider than r²SCAN's. Here k is in the reciprocal axes of the conventional cell."]}, "run_times": {"relaxation_and_ground_state": ["The learned potential PET-OMat, first guess at the structure, which DFT may not use (9 atoms): 6 s on 4 vCPUs (AMD EPYC).", "r²SCAN+rVV10 single point (9 atoms, 36 k-points, spin-polarised): 1.9 min on 4 vCPUs (Intel Xeon).", "r²SCAN+rVV10 single point, 18 runs (spin-polarised): from 19 s (18 atoms, 40 k-points, light settings) to 5.4 min (9 atoms, 192 k-points) on 16 vCPUs, summing to 27 min.", "r²SCAN+rVV10 relaxation (9 atoms, 80 k-points, spin-polarised, 6 steps): 3.1 min on 16 vCPUs (Intel Xeon).", "r²SCAN+rVV10 single point with band energies, 4 runs (9 atoms, spin-polarised): from 25 s (48 k-points, bands at 18 k-points) to 2.3 min (160 k-points, bands at 144 k-points) on 16 vCPUs, summing to 5.0 min.", "r²SCAN+rVV10+SOC single point with band energies, 2 runs (9 atoms, 48 k-points): 3.7 min (bands at 18 k-points) and 6.5 min (with a search for the band edges over many further k-points) on 16 vCPUs (Intel Xeon).", "Together these used 12 vCPU-hours."]}}